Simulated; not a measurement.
{"material": "amorphous SiO₂/largely crystalline HfO₂ with an oxide layer of 50% Dy and 50% Ta", "family": "dipole layers between amorphous silica and largely crystalline hafnia", "design": {"dopant": "Ta", "codopant": "Dy", "share": 50}, "added_cations_1e14_per_cm2": {"Dy": 3.63, "Ta": 3.63}, "method": "Learned potentials made this structure. NEP89 quenched the two films, and PET-MAD relaxed them, and then, with every mass set to 25 u, melted the middle of the stack at 5000 K, held it at 3200 K for 4.5 ps, cooled it to 1400 K in 9 ps and then to 100 K, and relaxed it. r²SCAN in our DFT code at 500 eV (PAW, Γ point, dipole correction) then relaxed it for up to 12 steps, towards 0.12 eV/Å. Atoms tagged 0 stayed where the potentials put them, and those tagged 2 moved as one body. The undoped stacks' and crystalline oxides' values were calculated beforehand in our DFT code, with the same PAW files. A threshold shift is the vacuum step of a blank, which is the same stack with a layer of HfO₂, less this stack's. The learned potential is poor for open 4f shells, so it melted Y in place of Dy, and only the DFT relaxation tells the two apart. There Dy is trivalent, with its 4f electrons held in the core, so their levels are left out of the gap.", "check_against_measurements": "This method missed its check: for six elements, differences between mean shifts were 0.32 V off, where 0.25 was allowed and predicting no change gives 0.44. That supports a large change's direction, and not its size. The other quantities are unchecked. Measured with Dy alone, in other stacks: about −0.25 V from a 1 nm cap, of which an unknown share reached the interface (Van Elshocht et al., Journal of Vacuum Science and Technology B 27, 209, 2009).", "limits": "There is no silicon channel, gate metal or fixed charge, and the layer was put at the interface by hand. The potentials have no explicit long-range electrostatics. PET-MAD's energies favour large dipoles more than r²SCAN's do, so it probably exaggerates differences between layers. The slab's free faces can set its gap. The melt's height is fixed by an assumed volume for each oxide, which the added thickness mostly repeats.", "note": "This is one small glass. Its step scatters from glass to glass by 0.6 to 1.2 V, depending on the layer, so only the mean of many is a prediction. A state's shares are as our DFT code divides it among the atoms, and another division would give other shares.", "caution": "Some of these results are doubtful; see the notes after them.", "zero_of_the_shifts": "The blank only adds HfO₂ to HfO₂, which should shift nothing, yet its vacuum step lies 0.26 ± 0.05 V from that of the stack with no layer, for an unknown cause. So the zero of these shifts is unsure by about that much, and those from the blank were mostly more negative than the measured ones. This layer's mean shift is negative from the blank and positive from the stack with no layer, so the calculation doesn't show which way it moves a threshold.", "threshold_shift_of_all_cells_V": {"mean": -0.116, "standard_error": 0.074, "cells": 128, "mean_from_the_stack_with_no_layer": 0.149}, "r2SCAN": {"vacuum_step_hafnia_less_silica_eV": -1.311, "slab_gap_eV": 4.046, "highest_filled_state_shares": {"O": 0.94, "Si": 0.0, "Hf": 0.05, "Dy": 0.0, "Ta": 0.0}, "lowest_empty_state_shares": {"O": 0.34, "Si": 0.0, "Hf": 0.12, "Dy": 0.01, "Ta": 0.53}, "threshold_shift_V": 0.295, "largest_force_left_eV_per_angstrom": 0.054, "dopants": {"Dy": {"effective_coordination_number": 4.75, "oxygen_bond_angstrom": 2.238, "share_of_its_oxygens_on_Si": 0.47, "share_of_its_oxygens_on_Hf": 0.42}, "Ta": {"effective_coordination_number": 4.8, "oxygen_bond_angstrom": 1.937, "share_of_its_oxygens_on_Si": 0.37, "share_of_its_oxygens_on_Hf": 0.32}}, "Si_O_Si_bridges": 41, "oxygens_on_one_Si": 14, "O_O_bonds": 0}, "structure_from_the_learned_potentials": {"cell_angstrom": [10.5, 10.5, 30.0], "elements": "O Si O O O Si Si Si Si O O Si O O O O Si O O O O O O Si O Si O O O O O Si O O O O Si O O Si O O Si O Si Si O O O Si Si Si Si O Si Si O Si O O O Si Si O O O O O O O O O O Hf O O O Hf Hf Hf O O O Hf O O O O Hf Hf Hf Hf O Hf Hf O O O O O Hf Hf O O O Hf Hf Hf O O O O O O O Hf O O O O O O O Hf O O Hf Hf Hf O O Hf O O O O Hf O O O O O O Hf O Dy O Ta O O O O O O Ta O Ta O Ta Dy Dy O O O O Dy O O", "tags": "100111011111110000011000110101110111101010111000010100011101000001110001222211122121211111112122112221212221222211121112211212122111221122112212111111111111111111111111", "positions_angstrom": [[4.234, 0.135, 12.247], [4.524, 10.298, 6.114], [1.972, 4.996, 6.66], [3.005, 10.38, 9.964], [1.988, 4.463, 10.878], [5.683, 2.919, 11.509], [3.104, 3.962, 7.23], [1.341, 2.422, 15.927], [5.584, 0.031, 11.338], [0.7, 8.416, 10.794], [10.384, 3.247, 11.857], [0.542, 8.983, 12.327], [5.722, 1.51, 10.72], [7.113, 3.591, 11.081], [4.598, 0.019, 7.752], [3.506, 0.895, 5.451], [0.924, 6.164, 7.125], [7.426, 4.479, 6.507], [9.435, 8.549, 8.824], [1.937, 3.531, 13.339], [6.941, 10.319, 12.197], [1.912, 10.171, 7.055], [0.801, 6.593, 8.694], [9.848, 1.529, 6.458], [0.739, 7.996, 13.574], [8.215, 6.65, 11.307], [3.828, 8.836, 5.89], [9.65, 9.849, 12.441], [4.62, 3.964, 6.563], [2.762, 1.973, 15.201], [4.004, 6.224, 10.901], [10.414, 7.523, 9.678], [3.237, 8.404, 8.408], [5.24, 2.837, 13.124], [6.015, 6.491, 12.851], [3.865, 5.221, 13.325], [2.793, 0.349, 11.494], [7.57, 10.186, 7.707], [8.827, 3.202, 16.976], [2.565, 8.672, 6.934], [7.958, 8.222, 11.346], [9.697, 3.078, 6.865], [8.857, 2.166, 15.714], [3.777, 7.841, 13.069], [4.427, 6.522, 12.479], [2.15, 1.126, 6.334], [9.974, 0.565, 7.771], [9.91, 5.659, 6.741], [6.497, 2.114, 7.094], [3.454, 4.807, 10.285], [7.138, 0.727, 6.524], [8.322, 9.775, 11.528], [8.919, 4.444, 7.213], [8.658, 4.427, 8.831], [4.135, 9.626, 9.037], [7.298, 4.524, 9.738], [5.376, 9.46, 10.095], [1.463, 3.221, 11.777], [6.092, 4.233, 8.709], [1.792, 10.037, 12.489], [2.488, 2.455, 7.23], [8.942, 10.105, 8.589], [6.124, 3.7, 7.166], [1.508, 7.546, 6.451], [8.492, 1.073, 5.679], [7.118, 6.014, 10.316], [8.6, 0.062, 10.12], [9.631, 6.429, 10.56], [3.309, 4.565, 8.695], [6.03, 0.002, 5.578], [0.724, 1.404, 5.601], [4.462, 3.713, 10.872], [3.584, 2.732, 22.731], [5.334, 3.848, 23.013], [0.087, 5.259, 22.531], [5.327, 5.219, 24.482], [1.656, 9.772, 16.436], [7.012, 0.339, 20.393], [7.241, 5.577, 20.458], [7.087, 1.266, 24.122], [7.084, 0.009, 22.54], [8.784, 1.468, 20.741], [1.833, 10.469, 24.494], [5.427, 2.977, 19.163], [7.081, 7.983, 22.723], [1.638, 1.739, 17.366], [8.797, 9.398, 20.757], [6.908, 9.526, 18.802], [1.838, 8.1, 19.251], [3.466, 0.382, 20.478], [0.196, 5.376, 20.422], [10.234, 10.418, 17.061], [3.572, 5.259, 22.531], [8.748, 2.864, 19.142], [8.837, 3.847, 23.015], [8.83, 5.222, 24.483], [9.025, 6.638, 20.6], [10.34, 4.18, 18.856], [8.839, 10.47, 24.492], [5.334, 10.47, 24.496], [5.331, 9.1, 23.023], [3.575, 5.457, 20.394], [3.581, 0.008, 22.539], [7.011, 1.73, 18.859], [0.086, 2.732, 22.733], [3.577, 6.51, 24.116], [1.834, 3.85, 23.019], [0.038, 0.402, 20.415], [0.086, 0.01, 22.535], [0.08, 7.984, 22.726], [5.338, 2.412, 24.542], [1.826, 7.663, 24.546], [4.062, 4.242, 15.8], [1.928, 9.315, 20.889], [5.184, 4.063, 20.866], [3.585, 1.263, 24.122], [8.838, 4.119, 20.903], [7.221, 7.016, 18.96], [8.965, 8.86, 17.178], [1.837, 2.412, 24.549], [5.332, 7.66, 24.544], [1.827, 6.685, 20.634], [5.218, 1.449, 20.605], [7.079, 6.513, 24.111], [4.329, 4.718, 18.441], [7.077, 5.258, 22.527], [5.439, 8.037, 19.249], [8.832, 9.1, 23.019], [0.086, 1.261, 24.123], [0.268, 9.442, 18.922], [3.563, 7.04, 18.846], [8.911, 8.147, 19.143], [7.088, 2.733, 22.728], [8.827, 7.662, 24.543], [8.828, 5.758, 15.267], [1.942, 4.224, 20.851], [1.83, 9.1, 23.019], [3.58, 7.983, 22.732], [9.846, 1.181, 18.55], [7.113, 4.232, 18.97], [1.831, 5.22, 24.493], [8.835, 2.413, 24.549], [5.256, 9.39, 20.821], [0.08, 6.514, 24.116], [8.268, 0.705, 16.139], [9.863, 4.359, 13.59], [7.284, 8.237, 14.807], [7.231, 6.482, 14.408], [5.38, 6.584, 20.651], [3.294, 9.741, 18.693], [1.776, 1.36, 20.42], [4.523, 10.245, 16.049], [10.469, 1.537, 15.534], [0.839, 3.958, 15.742], [3.732, 3.553, 14.126], [8.449, 5.954, 12.768], [4.431, 5.99, 16.851], [8.532, 2.918, 14.363], [3.201, 0.47, 17.114], [6.793, 9.523, 16.479], [2.556, 8.466, 14.643], [0.167, 6.87, 18.602], [4.144, 1.688, 18.217], [5.367, 7.711, 17.206], [2.238, 1.854, 11.382], [10.044, 5.18, 16.973], [2.964, 6.763, 16.073], [5.977, 5.824, 15.64]]}, "structure_after_r2SCAN": {"cell_angstrom": [10.5, 10.5, 30.0], "elements": "O Si O O O Si Si Si Si O O Si O O O O Si O O O O O O Si O Si O O O O O Si O O O O Si O O Si O O Si O Si Si O O O Si Si Si Si O Si Si O Si O O O Si Si O O O O O O O O O O Hf O O O Hf Hf Hf O O O Hf O O O O Hf Hf Hf Hf O Hf Hf O O O O O Hf Hf O O O Hf Hf Hf O O O O O O O Hf O O O O O O O Hf O O Hf Hf Hf O O Hf O O O O Hf O O O O O O Hf O Dy O Ta O O O O O O Ta O Ta O Ta Dy Dy O O O O Dy O O", "tags": "100111011111110000011000110101110111101010111000010100011101000001110001222211122121211111112122112221212221222211121112211212122111221122112212111111111111111111111111", "positions_angstrom": [[4.19, 0.26, 12.205], [4.524, 10.298, 6.114], [1.972, 4.996, 6.66], [2.988, 10.406, 9.918], [1.899, 4.53, 10.771], [5.646, 3.034, 11.507], [3.104, 3.962, 7.23], [1.215, 2.479, 15.684], [5.556, 0.133, 11.321], [0.719, 8.475, 10.749], [10.265, 3.25, 11.612], [0.53, 9.048, 12.272], [5.709, 1.621, 10.721], [7.077, 3.715, 11.098], [4.598, 0.019, 7.752], [3.506, 0.895, 5.451], [0.924, 6.164, 7.125], [7.426, 4.479, 6.507], [9.435, 8.549, 8.824], [1.742, 3.6, 13.171], [6.913, 10.403, 12.18], [1.912, 10.171, 7.055], [0.801, 6.593, 8.694], [9.848, 1.529, 6.458], [0.772, 8.07, 13.506], [8.178, 6.725, 11.214], [3.828, 8.836, 5.89], [9.614, 9.866, 12.415], [4.62, 3.964, 6.563], [2.629, 2.011, 14.955], [3.906, 6.321, 10.776], [10.437, 7.553, 9.663], [3.237, 8.404, 8.408], [5.176, 2.975, 13.108], [5.907, 6.364, 12.689], [3.622, 5.353, 13.178], [2.76, 0.431, 11.422], [7.57, 10.186, 7.707], [8.718, 3.25, 16.694], [2.565, 8.672, 6.934], [7.881, 8.283, 11.304], [9.697, 3.078, 6.865], [8.735, 2.208, 15.444], [3.844, 7.988, 12.894], [4.335, 6.589, 12.348], [2.15, 1.126, 6.334], [9.974, 0.565, 7.771], [9.91, 5.659, 6.741], [6.497, 2.114, 7.094], [3.386, 4.871, 10.253], [7.138, 0.727, 6.524], [8.279, 9.825, 11.508], [8.919, 4.444, 7.213], [8.658, 4.427, 8.831], [4.135, 9.626, 9.037], [7.294, 4.57, 9.713], [5.368, 9.529, 10.107], [1.342, 3.258, 11.6], [6.092, 4.233, 8.709], [1.753, 10.14, 12.425], [2.488, 2.455, 7.23], [8.942, 10.105, 8.589], [6.124, 3.7, 7.166], [1.508, 7.546, 6.451], [8.492, 1.073, 5.679], [7.125, 6.101, 10.175], [8.591, 0.095, 10.103], [9.634, 6.493, 10.562], [3.309, 4.565, 8.695], [6.03, 0.002, 5.578], [0.724, 1.404, 5.601], [4.404, 3.814, 10.892], [3.455, 2.801, 22.417], [5.205, 3.918, 22.698], [-0.042, 5.328, 22.216], [5.198, 5.289, 24.167], [1.511, 9.849, 16.209], [6.898, 0.406, 20.091], [7.094, 5.628, 20.148], [6.958, 1.335, 23.807], [6.955, 0.078, 22.226], [8.676, 1.53, 20.439], [1.704, 10.538, 24.179], [5.309, 3.024, 18.885], [6.952, 8.052, 22.408], [1.542, 1.84, 17.129], [8.656, 9.456, 20.447], [6.752, 9.598, 18.495], [1.712, 8.164, 18.938], [3.368, 0.452, 20.159], [0.072, 5.436, 20.12], [10.06, 10.435, 16.769], [3.443, 5.329, 22.216], [8.625, 2.915, 18.84], [8.708, 3.916, 22.701], [8.702, 5.291, 24.168], [8.896, 6.692, 20.292], [10.23, 4.211, 18.579], [8.71, 10.539, 24.178], [5.205, 10.539, 24.181], [5.202, 9.169, 22.708], [3.443, 5.511, 20.095], [3.452, 0.077, 22.224], [6.888, 1.782, 18.557], [-0.043, 2.802, 22.418], [3.448, 6.58, 23.802], [1.705, 3.919, 22.704], [-0.07, 0.45, 20.106], [-0.043, 0.079, 22.22], [-0.049, 8.053, 22.411], [5.209, 2.482, 24.227], [1.697, 7.732, 24.231], [3.813, 4.322, 15.632], [1.797, 9.378, 20.57], [5.088, 4.138, 20.566], [3.456, 1.332, 23.807], [8.701, 4.184, 20.592], [7.078, 7.082, 18.676], [8.787, 8.894, 16.888], [1.708, 2.481, 24.235], [5.203, 7.729, 24.229], [1.703, 6.753, 20.318], [5.12, 1.526, 20.347], [6.95, 6.582, 23.797], [4.179, 4.744, 18.189], [6.948, 5.328, 22.212], [5.308, 8.112, 18.958], [8.703, 9.17, 22.704], [-0.043, 1.33, 23.808], [0.122, 9.474, 18.619], [3.436, 7.068, 18.52], [8.78, 8.187, 18.859], [6.959, 2.802, 22.414], [8.698, 7.731, 24.228], [8.674, 5.744, 15.091], [1.813, 4.287, 20.546], [1.701, 9.17, 22.705], [3.45, 8.052, 22.417], [9.715, 1.211, 18.241], [6.986, 4.286, 18.66], [1.702, 5.29, 24.178], [8.706, 2.482, 24.234], [5.12, 9.464, 20.516], [-0.049, 6.583, 23.801], [8.136, 0.75, 15.855], [9.774, 4.368, 13.361], [7.122, 8.227, 14.583], [7.095, 6.459, 14.252], [5.232, 6.657, 20.35], [3.171, 9.763, 18.396], [1.663, 1.407, 20.099], [4.29, 10.25, 15.708], [10.353, 1.586, 15.288], [0.715, 4.01, 15.494], [3.56, 3.66, 13.951], [8.365, 5.986, 12.648], [4.26, 6.08, 16.648], [8.409, 2.931, 14.078], [3.043, 0.533, 16.841], [6.642, 9.579, 16.193], [2.627, 8.632, 14.48], [0.043, 6.915, 18.303], [4.029, 1.672, 18.004], [5.23, 7.809, 16.919], [2.194, 1.924, 11.251], [9.969, 5.249, 16.723], [2.828, 6.868, 15.83], [5.819, 5.82, 15.488]]}, "notes_on_the_results": {"known_limit": "Where our DFT code holds a lanthanide's 4f shell in the core, it uses pslibrary's PAW files with an added f projector. That projector was set by agreement with VASP, so a repeat in VASP isn't wholly independent. "}, "run_times": ["melt and quench of 2 cells with the learned potential PET-MAD, 64 runs (168 atoms): 2,017 to 6,355 s each on 4 vCPUs (AMD EPYC, Intel Xeon).", "r²SCAN relaxation in our DFT code, 128 runs (168 atoms): 111 to 1,017 s each on 16 vCPUs (AMD EPYC, Intel Xeon).", "HSE06 single point in our DFT code, 4 runs (168 atoms): 610 to 1,222 s each on 16 vCPUs (AMD EPYC, Intel Xeon)."]}